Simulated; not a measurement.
{"material": "amorphous Ge₁₅In₁₃Se₇₂", "family": "selector and phase-change alloys", "design": {"base": "Se", "second": "In", "second_percent": 13, "third": "Ge", "third_percent": 15, "fourth": null, "fourth_percent": 0}, "nominal_atomic_percent": {"Ge": 15.0, "In": 13.0, "Se": 72.0}, "method": "One cell of this glass, which learned potentials quenched from the melt and DFT then relaxed. One cell's values scatter about the glass's. The melts were cooled under a load, which was chosen to bring six trial glasses near their measured densities. So fast a quench leaves more disorder than a real glass has, and the composition may really crystallise or unmix. VASP then calculated the cells in r²SCAN+rVV10 at one k-point, without spin. A cell counts as relaxed if no force is over 0.15 eV/Å. A learned potential proposes how the ions follow a strain or a field, and directions in which it slides are pinned. That can leave one cell's modulus a fifth too high. The moduli are Voigt's averages, an upper bound. Neighbours are counted within 0.4 Å of the sum of their covalent radii but not across four-membered rings, and their means are over the atoms. The mean bond length averages each kind of bond's median. The formation energy is from the elements' crystals and molecules, whose runs had their own cutoff and k-meshes, with no correction. The electrons' responses are plain r²SCAN's. The spectrum is of independent electrons on a finer mesh, with the empty bands raised by HSE06's shift. Tauc's line is fitted where α is 100,000 to 400,000 per cm. The index is at 1550 nm, from that spectrum alone. The index leaves out the defects' absorption, below the Tauc gap or under 0.25 eV in r²SCAN. A nearly gapless cell's index can be a fifth from the others'.", "check_against_measurements": {"summary": "Against measurements on chalcogenide films and glasses, this method's mean error, and its root-mean-square error in a change, were: density 3% low and 4% (32 cases, and 1 with no value); Young's modulus 14% low and 20% (32 cases); index 7% high and 11% (18 cases); dielectric constant κ 4% high and 24% (8 cases, and 2 with no value); Tauc gap 22% low and 29% (27 cases). Over amorphous materials of all sorts, they were 1% high and 2% for 50 bond lengths, and 1% high and 13% for 53 coordination numbers. Between like materials the Tauc gap did no better than predicting no change. There were too few cases to judge dielectric constant κ. No formation energy or thermal conductivity was compared.", "properties": {"density": {"bar": "met", "least_change_taken_as_resolved": "10%"}, "Young's modulus": {"bar": "missed, with an error in a change of 20%, against a bar of 13% and 44% for predicting no change", "least_change_taken_as_resolved": "22%"}, "refractive index": {"bar": "missed, with an error in a change of 11%, against a bar of 3.5% and 22% for predicting no change", "least_change_taken_as_resolved": "13%"}, "mean bond length": {"bar": "missed, with an error in a change of 2.7% among films, against a bar of 2% and 22% for predicting no change", "least_change_taken_as_resolved": "4%"}, "mean coordination number": {"bar": "missed, with an error in a change of 13% (15% among films), against a bar of 10% and 69% for predicting no change", "least_change_taken_as_resolved": "17%"}}, "failed": {"Tauc gap, between like materials": "an error in a change of 29%, against a bar of 9% and 24% for predicting no change"}}, "atoms_in_the_cell": {"Ge": 15, "In": 12, "Se": 70}, "density_g_per_cm3": 4.594, "youngs_modulus_gpa": 20.556, "mean_coordination": 2.742, "mean_bond_length_angstrom": 2.48, "formation_energy_ev_per_atom": -0.25, "bulk_modulus_gpa": 16.575, "shear_modulus_gpa": 7.947, "failures": [], "structure_from_the_learned_potential": {"cubic_cell_side_angstrom": 14.092, "positions_angstrom": {"Ge": [[12.628, 5.523, 13.914], [9.415, 1.572, 2.089], [4.28, 1.831, 10.088], [12.113, 6.199, 9.557], [3.643, 12.44, 1.324], [2.489, 6.34, 6.777], [1.602, 8.109, 3.764], [3.581, 9.047, 0.984], [4.136, 5.066, 12.394], [7.677, 4.07, 4.491], [7.165, 14.069, 0.797], [9.931, 12.796, 7.143], [3.101, 12.522, 8.488], [11.78, 8.303, 7.513], [1.086, 9.593, 7.04]], "In": [[10.215, 7.796, 11.941], [11.677, 0.22, 9.658], [9.363, 6.282, 1.93], [1.106, 3.002, 5.558], [8.828, 7.406, 5.465], [0.635, 3.235, 2.096], [12.569, 0.719, 4.87], [13.246, 1.401, 12.834], [3.542, 1.967, 13.537], [5.026, 4.042, 6.903], [2.836, 0.393, 4.317], [10.53, 9.953, 2.979]], "Se": [[0.96, 11.486, 8.498], [8.245, 5.102, 6.513], [13.042, 9.612, 6.024], [9.545, 8.913, 7.419], [5.028, 0.56, 11.915], [11.768, 1.589, 1.341], [6.275, 5.357, 11.316], [2.888, 7.074, 12.213], [4.714, 8.226, 13.159], [7.045, 9.324, 11.295], [7.767, 5.159, 13.047], [13.944, 8.547, 2.166], [0.627, 5.489, 0.845], [10.804, 12.801, 4.997], [4.647, 11.491, 9.989], [2.907, 11.884, 13.233], [13.081, 3.382, 4.113], [12.982, 12.586, 13.105], [5.232, 9.986, 8.258], [4.075, 12.157, 6.359], [7.76, 11.862, 7.258], [9.239, 9.881, 10.755], [2.518, 0.732, 8.902], [10.614, 12.856, 12.817], [5.966, 8.148, 9.578], [2.794, 3.468, 11.148], [12.693, 13.82, 2.372], [11.437, 11.964, 8.742], [4.395, 4.182, 0.444], [4.783, 6.569, 6.395], [10.721, 4.453, 0.652], [10.619, 0.974, 11.951], [12.759, 2.288, 8.564], [1.87, 12.685, 2.802], [4.975, 10.637, 2.075], [0.81, 0.436, 6.081], [12.527, 8.548, 9.767], [9.204, 0.83, 8.029], [1.183, 1.266, 0.402], [10.061, 5.64, 10.491], [1.699, 7.779, 8.468], [6.053, 2.773, 8.919], [2.292, 4.076, 7.605], [8.351, 10.687, 4.214], [7.132, 8.69, 3.989], [8.315, 7.373, 13.822], [7.406, 13.421, 9.005], [14.034, 5.069, 10.503], [9.714, 2.946, 3.996], [7.062, 5.441, 2.708], [14.013, 13.572, 11.16], [7.314, 12.485, 13.112], [1.608, 10.173, 0.221], [5.774, 2.75, 4.781], [13.035, 10.651, 2.707], [5.006, 0.152, 5.703], [10.86, 7.367, 3.714], [12.16, 5.966, 7.218], [8.591, 13.503, 2.606], [3.381, 7.236, 2.461], [12.636, 3.946, 12.002], [12.509, 7.729, 13.195], [4.883, 0.382, 1.538], [7.887, 2.196, 0.389], [11.264, 2.214, 6.746], [10.032, 10.15, 0.352], [2.51, 9.816, 5.14], [2.809, 2.956, 3.527], [0.895, 6.257, 5.02], [7.733, 10.62, 0.387]]}}, "structure_relaxed_by_dft": {"cubic_cell_side_angstrom": 14.244, "positions_angstrom": {"Ge": [[12.686, 5.526, 14.088], [9.492, 1.621, 2.063], [4.232, 1.77, 10.291], [12.235, 6.344, 9.745], [3.726, 12.526, 1.322], [2.563, 6.35, 6.869], [1.615, 8.161, 3.843], [3.569, 9.1, 0.969], [4.149, 5.068, 12.545], [7.765, 4.138, 4.543], [7.231, 0.007, 0.787], [10.163, 13.059, 7.151], [3.154, 12.626, 8.584], [11.951, 8.461, 7.645], [1.14, 9.624, 7.161]], "In": [[10.258, 7.85, 12.193], [12.273, 0.312, 9.769], [9.379, 6.302, 1.907], [1.151, 2.96, 5.663], [8.996, 7.494, 5.506], [0.662, 3.249, 2.182], [12.789, 0.668, 4.809], [13.335, 1.492, 13.11], [3.464, 1.997, 13.705], [5.043, 3.961, 7.043], [2.873, 0.39, 4.253], [10.655, 10.025, 2.985]], "Se": [[1.057, 11.489, 8.664], [8.404, 5.179, 6.546], [13.247, 9.706, 6.131], [9.691, 9.055, 7.468], [4.935, 0.496, 12.137], [11.894, 1.692, 1.401], [6.255, 5.447, 11.429], [2.865, 7.076, 12.394], [4.684, 8.294, 13.27], [7.133, 9.582, 11.518], [7.781, 5.219, 13.133], [14.111, 8.679, 2.273], [0.546, 5.475, 0.862], [11.016, 12.941, 4.997], [4.784, 11.746, 10.098], [2.953, 11.976, 13.388], [13.245, 3.359, 4.24], [13.117, 12.905, 13.261], [5.381, 10.17, 8.425], [4.097, 12.268, 6.42], [8.028, 11.864, 7.211], [9.369, 9.973, 10.979], [2.482, 0.648, 9.06], [10.783, 13.103, 12.827], [6.047, 8.376, 9.809], [2.762, 3.443, 11.307], [12.81, 13.965, 2.282], [11.596, 12.284, 8.837], [4.493, 4.166, 0.432], [4.885, 6.522, 6.564], [10.731, 4.474, 0.61], [10.805, 1.035, 11.898], [12.873, 2.517, 8.562], [1.923, 12.766, 2.789], [5.02, 10.661, 2.056], [0.858, 0.363, 6.075], [12.658, 8.705, 9.917], [9.274, 0.993, 7.669], [1.169, 1.23, 0.494], [10.177, 5.736, 10.646], [1.754, 7.794, 8.569], [6.034, 2.608, 9.069], [2.335, 4.081, 7.716], [8.436, 10.808, 4.238], [7.188, 8.833, 4.186], [8.274, 7.431, 13.978], [7.059, 13.748, 8.072], [14.15, 5.179, 10.689], [9.787, 2.994, 3.969], [7.076, 5.532, 2.803], [0.124, 13.86, 11.351], [7.358, 12.618, 13.291], [1.623, 10.298, 0.24], [5.979, 2.69, 4.976], [13.182, 10.757, 2.861], [4.99, 0.113, 5.789], [10.939, 7.419, 3.662], [12.294, 6.109, 7.39], [8.736, 13.662, 2.532], [3.328, 7.285, 2.45], [12.711, 3.989, 12.119], [12.561, 7.759, 13.452], [4.945, 0.334, 1.586], [7.913, 2.26, 0.419], [11.343, 2.154, 6.782], [10.153, 10.287, 0.375], [2.565, 9.822, 5.249], [2.867, 2.993, 3.601], [0.978, 6.258, 5.093], [7.837, 10.818, 0.475]]}}, "run_times": ["melt and quench on a learned NEP in LAMMPS, and an anneal on PET-MAD-S 1.6, 6 runs (97 to 103 atoms): 1,234 to 1,357 s each on 4 vCPUs (AMD EPYC).", "r²SCAN+rVV10 relaxation in VASP, 6 runs (97 to 103 atoms): 595 to 1,963 s each on 16 vCPUs (AMD EPYC, Intel Xeon).", "r²SCAN response to a field in VASP, with no result, 2 runs: 77 to 110 s each on 16 vCPUs (Intel Xeon).", "r²SCAN+rVV10 elastic constants in VASP, 6 runs (97 to 103 atoms): 731 to 981 s each on 16 vCPUs (AMD EPYC, Intel Xeon).", "HSE06 levels in VASP, 4 runs (97 to 103 atoms): 191 to 1,259 s each on 16 vCPUs (Intel Xeon).", "r²SCAN optical spectrum in VASP, 4 runs (97 to 103 atoms): 406 to 768 s each on 16 vCPUs (AMD EPYC, Intel Xeon).", "r²SCAN response to a field in VASP, 2 runs (97 to 103 atoms): 900 to 2,463 s each on 16 vCPUs (AMD EPYC, Intel Xeon).", "r²SCAN+rVV10 force constants in VASP, 2 runs (97 to 103 atoms): 689 to 1,035 s each on 16 vCPUs (AMD EPYC)."]}